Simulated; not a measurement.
{"formula": "Ba2CrPuO6", "space_group": "Fm-3m", "property": "orbital make-up of the electronic states", "method": {"name": "r²SCAN+U (U = 1 eV on Cr and 1 eV on Pu), with Löwdin's projections of the states", "program": "dft", "known_error": "We haven't tested it with a U on an f shell, and without a U another choice of orbitals often changes a share by 10 to 60% of itself, and typically moves a centre by 0.1 eV, or by 0.3 for an early metal's d and 0.7 for a metal's p."}, "notes": ["The DFT code projects the states on free atoms' orbitals, made orthogonal by Löwdin's method, and our own script averages over energy, so counts and shares are approximate.", "A shell's centre is the mean energy of the middle 80% of its filled states, over all its element's atoms, and its marks are the means around their 10% and 90% points. Its count includes its share of the bonds, so a formally empty shell has one too.", "What a shell has below the lowest energy that is counted, as in the 2s bands of N, O and F, is left out, so its count can be short.", "Energies are from the valence-band top, and states are counted down to −12 eV, or −17 for Ba 5p. A shell may have gaps between its marks, so its centre is a mean and needn't be a level. Weight in a distant band can pull a mark far out, and the centre too.", "The U lowers the filled states of the shell that it acts on and raises the empty ones, so these figures depend on its size.", "In reality the 5f states of Pu are much changed by spin–orbit coupling and by correlation, which are left out, so their figures are only a rough guide.", "The shares of the highest filled and the lowest empty state are means over any states that are degenerate with them. Those within 0.3 eV can differ, since a flatter band nearby can outweigh that state.", "The rest of the states lies in shells that aren't named, such as most elements' outer s, or in no orbital, as between the atoms. Most metals' empty p shells aren't projected on, so their neighbours' counts and shares take in part of that weight.", "The empty d shell of Ba is projected on for the shares, and not for the counts.", "The d shells of Ba and Pu are wide enough to take in part of the neighbours' states, so their weight in the filled states can be too high.", "These states are calculated without spin–orbit coupling, which would split Ba 5p.", "The remaining notes are on the crystal's structure and ground state.", "In our tests on oxides, the gap in r²SCAN with a U missed measured ones by 0.5 eV on average, and was about as often too wide as too narrow.", "r²SCAN+U can choose the wrong magnetic order, or give one to a crystal that really has none."], "caution": "The crystal's structure or ground state is in some doubt; see the notes after the results.", "values": {"filled_shells": {"Ba 5p": {"electrons_per_atom": 5.9, "centre_eV": -11.34, "lower_mark_eV": -11.6, "upper_mark_eV": -10.1}, "Cr 3d": {"electrons_per_atom": 4.1, "centre_eV": -2.16, "lower_mark_eV": -4.3, "upper_mark_eV": -0.2}, "Pu 6d": {"electrons_per_atom": 1.8, "centre_eV": -3.69, "lower_mark_eV": -8.5, "upper_mark_eV": -2.3}, "Pu 5f": {"electrons_per_atom": 4.7, "centre_eV": -2.21, "lower_mark_eV": -3.5, "upper_mark_eV": -0.7}, "O 2p": {"electrons_per_atom": 4.9, "centre_eV": -2.69, "lower_mark_eV": -4.4, "upper_mark_eV": -1.0}}, "shares_within_0.3_eV_of_the_valence_band_top_percent": {"Cr 3d": 56, "O 2p": 37, "Pu 5f": 2, "Ba 5d": 2, "the rest": 2}, "shares_within_0.3_eV_of_the_conduction_band_bottom_percent": {"Pu 5f": 90, "O 2p": 6, "Cr 3d": 2, "Ba 5d": 1, "the rest": 2}, "shares_of_the_highest_filled_state_percent": {"Cr 3d": 55, "O 2p": 41, "Ba 5d": 2, "the rest": 2}, "shares_of_the_lowest_empty_state_percent": {"Pu 5f": 95, "O 2p": 2, "Cr 3d": 1, "Ba 5d": 1, "the rest": 1}}, "structure": {"cell": {"a": 8.291}, "sites": [["Ba", "8c", 0.25, 0.25, 0.25], ["Cr", "4a", 0, 0, 0], ["Pu", "4b", 0.5, 0.5, 0.5], ["O", "24e", 0.2429, 0, 0]], "relaxed_in": "r²SCAN+U (U = 1 eV on Cr and 1 eV on Pu)", "starting_structure": "a calculated one from the Open Quantum Materials Database"}, "ground_state": {"method": "r²SCAN+U", "program": "dft", "energy_above_hull_meV_per_atom": 10, "magnetic_order": "ferrimagnetic"}, "notes_on_the_results": {"notes": ["The highest energy at which Ba 5p holds most of the states is −11.09 eV, and the next band begins 5.75 eV above that.", "The remaining notes are on the crystal's structure and ground state.", "The ground state's moments on plutonium are the spins alone, without the orbital moments that spin–orbit coupling brings. The real moments on plutonium, and their order, may be quite different, or they may vanish.", "An order of the f orbitals shifts atoms by up to 0.02 Å, which is averaged out in the structure that is given.", "The electrons with a U may settle in several states, and this is the lowest that a search found in this cell."]}, "run_times": {"this_property": ["r²SCAN+U single point with density of states, 2 runs (10 atoms, 6×6×6 k-mesh, 12×12×12 k-mesh for the density of states, spin-polarised): 42 to 61 s each on 16 vCPUs.", "Of these, the runs added for the analysis of the shells (methods run: r²SCAN+U) used 11 vCPU-minutes.", "Of these, the runs added for the analysis of the band edges (methods run: r²SCAN+U) used 16 vCPU-minutes.", "A calculation may also rest on runs that weren't added for it."]}}